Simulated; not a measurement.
{"formula": "Cu8SiSe6", "space_group": "Pmn2_1", "property": "point defect", "of": {"defect": "Cu on Si's site"}, "method": {"name": "HSE06 supercell at one k-point, with the atoms held where r²SCAN left them after a search in PBEsol, and corrected for its size", "program": "VASP 6.6.1, with our DFT code for the band gap and the permittivities, our DFT code for the step to the valence-band top, and pydefect 0.10.1 for the correction", "known_error": "This sort of defect wasn't checked systematically, but donors' levels deeper than 0.1 eV were 0.3 eV from measured ones on average, and anion vacancies' 0.5 eV. Any check of this hybrid's levels against measurement, here or in the notes, used r²SCAN's step from the supercell's highest filled level to the valence-band top. None was repeated with the hybrid's own step, which is used here. That step is calculated in our DFT code, and is taken to be the same in VASP."}, "notes": ["Each charge's spin was chosen at a k-point that splits degenerate levels, and in PBEsol unless another came close there, so a higher one may be the true one. Only the nearest neighbours are listed, so longer bonds may be left out.", "The remaining notes are on the crystal's structure and ground state.", "r²SCAN puts Cu's and Ag's filled d levels too high, so such a compound's gap is typically 0.6 to 1.1 eV too narrow, and can close."], "caution": "Some of these results are doubtful; see the notes after them.", "structure": {"cell": {"a": 7.23, "b": 7.201, "c": 10.213}, "sites": [["Cu", "2a", 0, 0.0866, 0], ["Cu", "2a", 0, 0.2516, 0.442], ["Cu", "4b", 0.2176, 0.601, 0.8134], ["Cu", "4b", 0.1886, 0.6492, 0.1274], ["Cu", "4b", 0.1868, 0.0032, 0.2069], ["Si", "2a", 0, 0.7547, 0.4762], ["Se", "2a", 0, 0.2838, 0.207], ["Se", "2a", 0, 0.5035, 0.6096], ["Se", "2a", 0, 0.7589, 0.9555], ["Se", "2a", 0, 1.0077, 0.6029], ["Se", "4b", 0.2396, 0.2519, 0.8557]], "relaxed_in": "r²SCAN", "starting_structure": "a measured one from the Crystallography Open Database"}, "values": {"host_band_gap_eV": 1.29, "stable_charges": [0, -1, -2, -3], "transition_levels": [{"charges": "0/-1", "above_valence_band_eV": null, "below_conduction_band_eV": null}, {"charges": "-1/-2", "above_valence_band_eV": 0.47, "below_conduction_band_eV": 0.83}, {"charges": "-2/-3", "above_valence_band_eV": 1.06, "below_conduction_band_eV": 0.23}]}, "ground_state": {"method": "r²SCAN", "program": "our DFT code", "energy_above_hull_meV_per_atom": 74, "magnetic_order": "none"}, "notes_on_the_results": {"notes": ["By its imaginary polar vibration the perfect crystal would distort at 0 K, and these numbers are for the undistorted form.", "Charges from +1 to −3 were calculated, in a supercell of 60 atoms whose images lie 10.2 Å apart. There, at one mean-value k-point, away from Γ, VASP relaxed 16 defect structures with PBEsol, and then, with r²SCAN, the best at each charge that the defect held. A relaxation stops, often at its first step in the second functional, once it is predicted to gain under 4 meV more in the first or 8 meV in the second, and that gain is counted. One that runs out of steps may have up to 50 meV left. The size correction (after Kumagai and Oba) uses a static permittivity taken as 16.4 to 18.5 by axis. In our DFT code's perturbation theory with r²SCAN a polar vibration is imaginary, at 25i cm⁻¹, so the crystal has no static permittivity of its own, and that vibration is taken as real and very soft.", "VASP then ran HSE06 on four of the defect's structures and on the perfect cell, with the atoms held. Those are the states that were stable in r²SCAN or might become so, with any other spin that lay lowest in PBEsol but that neither of the two could hold, and the hybrid hasn't tested any other charge. The valence-band top is the perfect cell's highest level, moved by HSE06's own step from its k-point to the true top, and the gap of 1.3 eV is HSE06's by our DFT code. The step from the perfect cell's highest filled level to the valence-band top is 0.28 eV, by two HSE06 runs in our DFT code on r²SCAN's structures: the perfect supercell at its one k-point, and the crystal's own cell on a k-mesh. Having only one k-point shifts that level, usually downwards through the exact exchange, and counting the step from it cancels that error.", "A carrier is widely spread in the hybrid. In so small a cell its exchange with itself and the size correction then make its level too deep, so that isn't settled. In our tests such acceptors came out 0.15 to 0.35 eV deeper than measured.", "As the Fermi level rises through the gap, the defect's charge goes from 0 to −1, then −2, then −3. (0/−1) isn't settled, and came out 0.19 eV above the valence-band top and 1.11 eV below the conduction-band bottom. (−1/−2) lies 0.47 eV above the valence-band top and 0.83 eV below the conduction-band bottom. (−2/−3) lies 1.06 eV above the valence-band top and 0.23 eV below the conduction-band bottom. No positive state was found to be stable in the gap.", "At a charge of −3, it has 4 Se at 2.28 to 2.66 Å and 1 Cu at 2.46 Å, where Si had 4 Se at 2.23 to 2.26 Å, and lies 0.8 Å off the site, and 3 Cu atoms have moved 0.8 to 1.0 Å towards the defect's site. At a charge of −2, with one unpaired electron and 46% of the atoms' spin on one Cu and one Se, it has 4 Se at 2.29 to 2.44 Å and 1 Cu at 2.56 Å, where Si had 4 Se at 2.23 to 2.26 Å, and lies 0.4 Å off the site, and 3 Cu atoms have moved 0.8 to 1.0 Å towards the defect's site. At a charge of −1, with two unpaired electrons and 49% of the atoms' spin on one Cu and three Se, it has 4 Se at 2.28 to 2.37 Å and 1 Cu at 2.53 Å, where Si had 4 Se at 2.23 to 2.26 Å, and lies 0.3 Å off the site, and 3 Cu atoms have moved 1.0 to 1.1 Å towards the defect's site. At a charge of 0, with one unpaired electron and 49% of the atoms' spin on two Se and one Cu, it has 4 Se at 2.29 to 2.36 Å and 1 Cu at 2.55 Å, where Si had 4 Se at 2.23 to 2.26 Å, and lies 0.3 Å off the site, and 3 Cu atoms have moved 1.0 to 1.1 Å towards the defect's site.", "At a charge of 0 a carrier has a wide orbital, which in so small a cell gains up to 0.12 eV too much by exchange with itself, so it may be bound that much less.", "Where Cu has a partly filled d or f shell, its levels are less sure, since its structures and spins come from semilocal functionals, and a hybrid too can misplace such a shell. That near the conduction-band bottom, and at so high a charge, (−2/−3) may not lie in the gap at all, given the error of the correction for the cell's size."]}, "run_times": {"this_property": ["Our DFT code, r²SCAN single point (30 atoms, 24 k-points): 47 s on 4 vCPUs (AMD EPYC).", "Our DFT code, HSE06 single point with band energies (30 atoms, 36 k-points, bands at 2 k-points): 11 min on 32 vCPUs (AMD EPYC).", "Our DFT code, r²SCAN single point with band energies (30 atoms, 32 k-points, bands at 4 k-points): 61 s on 4 vCPUs (AMD EPYC).", "Our DFT code, r²SCAN DFPT Γ-point phonons, permittivity and Born charges with their ground state (30 atoms, 72 k-points, further k-points of its own for the field's response): 12 min on 16 vCPUs (AMD EPYC).", "Our DFT code, r²SCAN DFPT Γ-point phonons with their ground state (30 atoms, 280 k-points): 26 min on 16 vCPUs (AMD EPYC).", "pydefect, finite-size charge corrections, 20 runs: 2 to 3 s each on 4 vCPUs, summing to 42 s.", "Our DFT code, HSE06 single point of the perfect supercell for the step to the valence-band top (60 atoms, 1 k-point): 29 s on 16 vCPUs (Intel Xeon).", "Our DFT code, HSE06 single point with band edges for the step to the valence-band top (30 atoms, 48 k-points): 2.2 min on 16 vCPUs (Intel Xeon).", "Its runs, timed or not, include those on the perfect crystal, and the semilocal search for the defect's structures."]}}